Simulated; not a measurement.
{"formula": "Hf6TaSn", "space_group": "Pm-3", "property": "Bader charges", "method": {"name": "r²SCAN, with Bader's analysis of the density", "program": "our DFT code", "known_error": "In our tests on over 100 crystals, our DFT code's and VASP's mean charges of an element differed by 0.01 e in the median, and by about 0.3 e at most, in perchlorates, where our DFT code's match a calculation with all the electrons."}, "notes": ["A Bader charge is not an oxidation state: in a salt it's usually smaller, and in an alloy it also counts how the atoms share the space.", "Our own script averages the atoms' charges, and gives any maximum of the density on a bond between two like atoms of a non-metal or metalloid to those atoms.", "Electrons between the atoms, as in an electride, count as an atom's unless the density has a maximum there.", "The values leave out spin–orbit coupling."], "values": {"mean_charges_e": {"Hf": 0.51, "Ta": -1.38, "Sn": -1.67}, "mean_basin_volumes_Å3": {"Hf": 19.2, "Ta": 27.9, "Sn": 29.1}}, "structure": {"cell": {"a": 5.562}, "sites": [["Hf", "6f", 0.2448, 0, 0.5], ["Ta", "1a", 0, 0, 0], ["Sn", "1b", 0.5, 0.5, 0.5]], "relaxed_in": "r²SCAN", "starting_structure": "a calculated one from the Alexandria database"}, "ground_state": {"method": "r²SCAN", "program": "our DFT code", "energy_above_hull_meV_per_atom": 89, "magnetic_order": "none"}, "run_times": {"this_property": ["Our DFT code, r²SCAN single point with Bader charges (8 atoms, 500 k-points): 44 s on 4 vCPUs (Intel Xeon)."]}}